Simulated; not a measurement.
{"formula": "NaAu3Ge", "space_group": "Pa-3", "property": "electric field gradients and quadrupole couplings", "method": {"name": "r²SCAN", "program": "dft", "known_error": "These runs use's own PAW data, which differ from the ground state's."}, "notes": ["The gradients are for atoms at rest. Vzz is the tensor's principal value of largest size. A coupling is the size of eQVzz/h, for the isotope's tabulated quadrupole moment Q (Stone, IAEA, INDC(NDS)-0833, 2021).", "Spin–orbit coupling is left out, which can move the gradients at and beside Au. In our tests it moved some heavy elements' by next to nothing, and Bi's in Bi₂Se₃ by over half."], "caution": "Some of these results are doubtful; see the notes after them.", "structure": {"cell": {"a": 9.09}, "sites": [["Na", "8c", 0.0988, 0.0988, 0.0988], ["Au", "24d", 0.092, 0.7319, 0.1358], ["Ge", "8c", 0.3847, 0.3847, 0.3847]], "relaxed_in": "r²SCAN", "starting_structure": "a measured one from the Crystallography Open Database"}, "values": {"sites": {"Na": {"Vzz_1e21_V_per_m2": 0.24, "asymmetry": 0.0, "isotope": "23Na", "quadrupole_coupling_size_MHz": 0.6, "highest_NQR_line_MHz": 0.3}, "Au": {"Vzz_1e21_V_per_m2": -18.4, "asymmetry": 0.36, "Vzz_axis": "towards a neighbouring Ge", "isotope": "197Au", "quadrupole_coupling_size_MHz": 244, "highest_NQR_line_MHz": 124}, "Ge": {"Vzz_1e21_V_per_m2": 3.81, "asymmetry": 0.0, "isotope": "73Ge", "quadrupole_coupling_size_MHz": 18.1, "highest_NQR_line_MHz": 3.01}}}, "ground_state": {"method": "r²SCAN", "program": "dft", "energy_above_hull_meV_per_atom": 0, "magnetic_order": "none"}, "notes_on_the_results": {"notes": ["By Löwdin's projections in the DFT code, Au's d orbitals hold 9.73 electrons, and dxy + dx²−y² − (dxz + dyz)/2 − dz² is +0.12, with z along the axis of Vzz. These counts move charge from anions to cations, so they compare only between sites with like neighbours, and to about 0.03 electron. A positive imbalance makes Vzz more positive, but uneven p orbitals, which aren't counted, often outweigh it.", "The gradient at Au is less sure than the known error says. Those of linear gold(I) were 11 to 38% too small, and those of square-planar gold(III) up to 1.9 mm/s off, most of all where the measured one is near zero.", "At Na and Ge, a coarser mesh of k-points may change the gradient by up to a quarter, or by 0.04 × 10²¹ V/m² where it is small.", "The remaining notes are on the crystal's structure and ground state.", "The ground state's bands, in r²SCAN, touch or overlap only slightly, and that functional can close a real gap."]}, "run_times": {"this_property": ["r²SCAN single point with electric field gradients (40 atoms, 128 k-points): 2.4 min on 4 vCPUs (Intel Xeon).", "r²SCAN single point with electric field gradients on a coarser k-mesh as a check (40 atoms, 5×5×5 k-mesh): 86 s on 4 vCPUs (Intel Xeon).", "r²SCAN single point (40 atoms, 128 k-points): 94 s on 16 vCPUs (Intel Xeon).", "Together these used 40 vCPU-minutes."]}}